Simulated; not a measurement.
{"formula": "RbDyS2", "space_group": "R-3m", "property": "point defect", "of": {"defect": "interstitial Rb"}, "method": {"name": "HSE06 supercell at one k-point, with the atoms held where r²SCAN+rVV10 left them after a search in PBEsol, and corrected for its size", "program": "VASP 6.6.1, with our DFT code for the band gap and the permittivities, and pydefect 0.10.1 for the correction"}, "notes": ["Charges from +1 to −1 were calculated, in a supercell of 48 atoms whose images lie 11.3 Å apart. There, at one mean-value k-point, away from Γ, VASP relaxed six defect structures with PBEsol, and then, with r²SCAN+rVV10, the best at each charge that the defect held. A relaxation stops, often at its first step in the second functional, once it is predicted to gain under 4 meV more in the first or 8 meV in the second, and that gain is counted. One that runs out of steps may have up to 50 meV left. The size correction (after Kumagai and Oba) uses a static permittivity of 7.3 to 13.0 by axis.", "Only its likeliest places were calculated, so a lower one may have been missed. Only the nearest neighbours are listed, so longer bonds may be left out.", "The remaining notes are on the crystal's structure and ground state.", "Dy is calculated as trivalent, with its 4f electrons held in the core, so their moment and levels are left out. Its PAW file is pslibrary's, regenerated with an added f projector that was set by agreement with VASP.", "The gap in r²SCAN+rVV10 is usually too narrow, but the 4f levels that are left out, above all Pr's and Tb's, can really lie inside a wide gap, and make the real one narrower still."], "caution": "Some of these results are doubtful; see the notes after them.", "structure": {"cell": {"a": 4.036, "c": 22.828}, "sites": [["Rb", "3a", 0, 0, 0], ["Dy", "3b", 0, 0, 0.5], ["S", "6c", 0, 0, 0.2312]], "relaxed_in": "r²SCAN+rVV10", "starting_structure": "a measured one from the Crystallography Open Database"}, "values": {"host_band_gap_eV": 3.19, "stable_charges": [1, 0], "transition_levels": [{"charges": "+1/0", "above_valence_band_eV": 3.13, "below_conduction_band_eV": 0.06, "kind": "shallow donor"}]}, "ground_state": {"method": "r²SCAN+rVV10", "program": "our DFT code", "energy_above_hull_meV_per_atom": 0, "magnetic_order_without_4f_moments": "none"}, "notes_on_the_results": {"notes": ["VASP then ran HSE06 on two of the defect's structures and on the perfect cell, with the atoms held. Those are the states that were stable in r²SCAN or might become so, and the hybrid hasn't tested any other charge. The valence-band top is the perfect cell's highest level, moved by r²SCAN's step from its k-point to the true top, and the gap of 3.2 eV is HSE06's by our DFT code. The 4f electrons of Dy are held in the core, so any band edge, level or trapping that they would bring is left out.", "As the Fermi level rises through the gap, the defect's charge goes from +1 to 0. (+1/0) is shallow: no deeper state of its electron was found, and a hydrogen-like model with a calculated band mass of 0.51 free-electron masses binds it by roughly 0.061 eV. No negative state was found to be stable in the gap.", "Counting from the valence-band top, the study from r²SCAN+rVV10's energies, in the same gap, has (+1/0) shallow, about 0.061 eV from the conduction-band bottom by a hydrogen-like model.", "At a charge of +1, it has 4 S at 2.95 to 3.05 Å, 3 Rb at 3.00 to 3.03 Å and 1 Dy at 3.47 Å, and 3 Rb atoms have moved 0.6 to 0.7 Å away from it.", "In HSE06 some of the charge is in a band at a charge of 0, so that state is left out.", "These further numbers aren't settled. A state at a charge of 0 isn't counted, since some of the charge is in a band. If it is counted, then by HSE06's own states, at +1 and 0, (+1/0) lies 0.02 eV below the conduction-band bottom. The energy of so spread an electron depends on the cell. At its one k-point, the perfect crystal's lowest empty level lies 0.24 eV above the conduction-band bottom, and the electron gains up to 0.10 eV by exchange with itself.", "A shallow level's depth isn't the hybrid's own, since the model takes its mass and permittivity from the study in r²SCAN. HSE06 often makes so wide a gap too narrow, by a few tenths of an eV or, in the widest, by over 2 eV, so levels may lie further from one edge or both than is given, and one just inside the true gap may be missed."], "on_the_method": {"known_error": "This sort of defect wasn't checked systematically, but donors' levels deeper than 0.1 eV were 0.3 eV from measured ones on average, and anion vacancies' 0.5 eV."}}, "run_times": {"this_property": ["Our DFT code, r²SCAN single point, 2 runs (4 atoms): 5 s (100 k-points) and 6 s (432 k-points) on 4 vCPUs (AMD EPYC).", "Our DFT code, r²SCAN single point with band energies, 3 runs (4 atoms): from 5 s (100 k-points, bands at 8 k-points) to 6 s (196 k-points, bands at 4 k-points) on 4 vCPUs (AMD EPYC), summing to 17 s.", "Our DFT code, HSE06 single point (4 atoms, 100 k-points): 11 s on 16 vCPUs (AMD EPYC).", "Our DFT code, r²SCAN DFPT Γ-point phonons, permittivity and Born charges with their ground state (4 atoms, 100 k-points, 240-point k-mesh for the field's response in a reduced basis, 1,400-point k-mesh for the sum of the electric susceptibility): 2.7 min on 4 vCPUs (AMD EPYC).", "pydefect, finite-size charge corrections, 7 runs: 2 s each on 4 vCPUs (AMD EPYC), summing to 14 s.", "Its runs, timed or not, include those on the perfect crystal, and the semilocal search for the defect's structures."]}}